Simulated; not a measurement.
{"formula": "Ni2Ru2Rh7", "space_group": "P-1", "property": "magnetic ground state among collinear orders", "method": {"name": "r²SCAN", "program": "dft", "known_error": "On metals of V to Ni other than oxides and halides in our tests, it told rightly whether a magnet has a net moment or is an antiferromagnet in 82 of 96, made strong magnets' net moments 14% too large on average, and gave moments to 13 of 22 that have no magnetic order. Its competing phases and elements may have used any of our builds. Put on one zero, their energies agreed within 0.13 meV per atom in nine of ten, but about one magnetic run in fifty ended in another state."}, "notes": ["The moments are spins alone, and a site's is that within a sphere whose radius is about 0.4 of its atom's shortest bond.", "A label such as Rh1 counts that element's sites, in the structure's order.", "Moments that are too large can reverse the polarisation's sign, as they do in iron.", "In our tests r²SCAN made most magnetic metals' net moments too large, a few by over half. A weak moment can be several times too large, and even a large one may not be real."], "caution": "Some of these results are doubtful; see the notes after them.", "values": {"magnetic_order": "ferromagnetic", "kind_of_order_is_decided_in_this_method": false, "net_moment_μB_per_formula_unit": 1.96, "magnetisation_T": 0.16, "site_moments_μB": {"Ni": 0.59, "Rh1": 0.14, "Rh2": 0.08, "Rh3": 0.14, "Rh4": 0.13}, "spin_polarisation_at_fermi_level_percent": -4, "list_of_orders": [{"order": "parallel spins", "energy_meV_per_magnetic_atom": 0}, {"order": "spins opposed in none of the Ni–Ni pairs at 2.60 Å, all of the Ru–Ru pairs at 2.59 Å, none of the Ni–Ni pairs at 3.75 Å, all at 4.63 Å and none at 4.65 Å (0.2 μB on Ru)", "energy_meV_per_magnetic_atom": 1.1}, {"order": "spins opposed in none of the Ni–Ni pairs at 2.60 Å, none at 3.75 Å, none at 4.63 Å and all at 4.65 Å", "energy_meV_per_magnetic_atom": 4.0}, {"order": "spins opposed in all of the Ni–Ni pairs at 2.60 Å, all at 3.75 Å, none at 4.63 Å and none at 4.65 Å (0.3 μB on Ni)", "energy_meV_per_magnetic_atom": 13.6}]}, "structure": {"cell": {"a": 4.587, "b": 5.919, "c": 5.945, "alpha": 107.24, "beta": 97.43, "gamma": 105.07}, "sites": [["Ni", "2i", 0.088, 0.3658, 0.8229], ["Ru", "2i", 0.3705, 0.4597, 0.2784], ["Rh", "1a", 0, 0, 0], ["Rh", "2i", 0.1798, 0.7212, 0.6405], ["Rh", "2i", 0.2707, 0.0946, 0.4594], ["Rh", "2i", 0.453, 0.8082, 0.09]], "relaxed_in": "r²SCAN", "starting_structure": "a calculated one from the Alexandria database"}, "ground_state": {"method": "r²SCAN", "program": "dft", "energy_above_hull_meV_per_atom": 49}, "notes_on_the_results": {"notes": ["By their coarse meshes of k-points, the list's energies can be several meV off.", "The polarisation is averaged over about 0.1 eV, and is negative since it favours the minority spin.", "The magnetic order is undecided, since the lowest states are too close to rank with confidence. One of them has opposed spins and no net moment, and the values are for another.", "This is the lowest state found from 18 collinear starts. The list's distances and energies, per Ni, are from rougher runs with fewer k-points, on the structure relaxed from parallel spins. With the full k-points, and relaxed only where that promised a gain, the best other state (spins opposed in none of the Ni–Ni pairs at 2.60 Å, none at 3.75 Å, all at 4.63 Å and none at 4.65 Å) lies 1.9 meV per Ni higher. The list leaves out further states, from +4.7 up."]}}